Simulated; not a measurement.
{"material": "TiPdGe on Cd₂SeTe(001)", "family": "metallic compounds on III–V and II–VI semiconductors", "design": {"semiconductor": "Cd2SeTe", "face": "(001)", "contact": "TiPdGe"}, "name": "TiPdGe on Cd₂SeTe(001)", "semiconductor": "Cd2SeTe", "semiconductor_face": "(001)", "contact": "TiPdGe", "contact_structure": "relaxed from COD 8102974", "contact_space_group": "P-62m", "spin": "none, so any magnetic order is left out", "terminating_element": null, "segregated_element": null, "method": "Periodic cells of alternating semiconductor and contact, each with two interfaces and its own orientation of the contact, which takes the strain. The learned potential PET-MAD chose each cell's endings and arrangement. Our DFT code then relaxed all but the semiconductor's middle in r²SCAN (PAW, 480 eV). A barrier joins r²SCAN's Fermi level to the bulk's HSE06 band edges through the electrostatic potential in that middle, with spin–orbit coupling in the valence edge. It and the interface energy are means of the cell's two interfaces. The interface energy is against the bulk semiconductor and the strained contact, whose strain energy is the learned potential's, at the chemical potentials given, which are in the middle of any range that is left free, and against the pure element for any added atoms. That with no reservoir has each cell at the potentials that favour it least, of those that the two crystals allow with the difference between the two mixed elements held as given. A relaxation has settled once its forces are under 0.12 eV/Å and the next step promises under 0.03 eV, or once they are under 0.35 eV/Å and two steps have gained under 0.03 eV.", "check_against_measurements": {"summary": "This method failed its comparison with measurements on such contacts. Against 47 published barriers of cleanly laid contacts on III–V crystals, nearly all pure metals and two on an antimony-covered face, it was 0.30 eV off (root mean square), and 0.19 eV too low on average. The difference between two contacts on one crystal was 0.22 eV off, which is worse than the 0.17 eV of predicting none, though the difference between two semiconductors under one metal did beat that. These compounds, the ordered alloys and interface energies are unchecked. So these values are this method's, and aren't known to be a real contact's.", "properties": {}}, "notes": ["every interface is clean and at 0 K; the search lets the outer 3 to 4 Å of each crystal mix, which for a reactive metal can take up most or all of the contact, as that may be only 11 Å thick", "the search is short and can miss the lowest arrangement, and the barriers have no image lowering or band bending", "the k-mesh is shifted to leave out the zone's centre, so states at a band's very edge aren't sampled; a negative barrier means that the Fermi level lies in the band, and its size is rough", "VASP supplied the band edges' small steps from the k-mesh to the true extrema, and the spin–orbit shift", "the two mixed elements' chemical potentials differ as the energies of formation of CdSe and CdTe do, or as nearly as the contact allows", "Cd₂SeTe is an ordered crystal, which stands for the alloy with equal parts", "a parent compound's calculated gap is 0.2 to 0.4 eV too narrow, so this crystal's is probably narrower than the real alloy's", "the comparison with measurements above has no II–VI crystal; in a separate one, electron barriers on ZnS, ZnTe and CdTe were nearly 0.4 eV too low"], "caution": "Some of these results are doubtful; see the notes after them.", "electron_barrier_eV": -0.0, "hole_barrier_eV": 1.1, "hse06_band_gap_eV": 1.1, "interface_energy_J_per_m2": 0.41, "interface_energy_with_no_reservoir_J_per_m2": 1.15, "values_are": "means over the cells", "cells_without_a_result": 0, "barrier_standard_error_eV": 0.11, "barrier_standard_error_is": "from these cells' scatter", "chemical_potentials_against_the_elements_eV": {"Cd": -0.55, "Se": -0.95, "Te": -0.55, "Ti": -0.71, "Pd": -0.71, "Ge": -0.71}, "cells": [{"contact_face": "(10-11)", "contact_strains_percent": [-3.5, -6.6], "area_angstrom2": 81.0, "formula": "Cd32Ge24Pd26Se21Te19Ti28", "electron_barrier_eV": -0.12, "hole_barrier_eV": 1.21, "interface_energy_J_per_m2": 0.37, "k_mesh": [4, 2, 1], "largest_force_eV_per_angstrom": 0.115, "relaxation_settled": true, "thickest_mixed_layer_angstrom": 0.0, "contact_atoms": 78, "contact_atoms_over_3.6_angstrom_from_the_semiconductors": 54, "structure_from_the_learned_potential": {"lattice_angstrom": [[-4.5, 4.501, 0.0], [-9.0, -9.002, 0.0], [-6.508, -2.55, 42.549]], "species": ["Ti", "Ti", "Pd", "Pd", "Ge", "Ge", "Ti", "Ti", "Ge", "Ge", "Ge", "Ge", "Pd", "Pd", "Ti", "Pd", "Pd", "Ti", "Ti", "Ti", "Se", "Te", "Se", "Se", "Se", "Se", "Cd", "Cd", "Cd", "Cd", "Te", "Te", "Te", "Te", "Cd", "Cd", "Cd", "Cd", "Se", "Se", "Se", "Se", "Cd", "Cd", "Cd", "Cd", "Te", "Te", "Te", "Te", "Cd", "Cd", "Cd", "Cd", "Se", "Se", "Se", "Se", "Cd", "Cd", "Cd", "Cd", "Te", "Te", "Te", "Te", "Cd", "Cd", "Cd", "Cd", "Se", "Se", "Se", "Se", "Cd", "Cd", "Cd", "Cd", "Te", "Te", "Te", "Te", "Cd", "Cd", "Cd", "Cd", "Te", "Se", "Se", "Te", "Se", "Se", "Ti", "Ti", "Ti", "Pd", "Pd", "Ti", "Pd", "Ge", "Pd", "Ge", "Ge", "Ti", "Ti", "Ge", "Ge", "Ge", "Pd", "Pd", "Ti", "Ti", "Pd", "Pd", "Ti", "Ti", "Pd", "Pd", "Ge", "Ge", "Ti", "Ti", "Ge", "Ge", "Ge", "Ge", "Pd", "Pd", "Ti", "Ti", "Pd", "Pd", "Ti", "Ti", "Pd", "Pd", "Ge", "Ge", "Ti", "Ti", "Ge", "Ge", "Ge", "Ge", "Pd", "Pd", "Ti", "Ti", "Pd", "Pd"], "cartesian_positions_angstrom": [[-10.253, -5.672, -19.0], [-3.469, -3.408, -19.019], [-2.213, 0.943, -19.044], [-8.941, -1.313, -19.059], [-5.991, -4.049, -18.4], [-3.779, 2.708, -18.313], [-7.402, -6.107, -17.76], [-5.118, 0.645, -17.743], [-9.713, -3.131, -17.382], [-2.871, -0.869, -17.338], [-7.185, -0.822, -17.322], [-9.475, -7.609, -17.296], [-5.087, -2.081, -17.281], [-11.882, -4.314, -17.289], [-7.421, -3.22, -16.184], [-9.61, -5.391, -16.237], [-7.27, 1.407, -16.223], [-4.943, -5.152, -16.181], [-2.682, 1.551, -16.072], [-5.082, 3.566, -15.926], [-7.34, -5.575, -15.183], [-5.095, 0.922, -14.837], [-5.048, -2.999, -14.832], [-11.668, -5.117, -14.617], [-8.584, -2.124, -14.246], [-1.718, 0.263, -14.021], [-2.716, -2.074, -13.29], [-11.057, -2.71, -13.007], [-6.939, -2.108, -12.163], [-2.293, 2.377, -12.313], [-8.798, -6.735, -11.118], [-4.776, 2.271, -11.111], [-4.445, -2.198, -11.031], [-9.284, -2.311, -10.675], [-4.499, 4.489, -9.379], [-4.451, 0.139, -9.309], [-4.488, -4.428, -9.212], [-8.978, -4.66, -9.174], [-11.291, -4.534, -7.824], [-6.734, -4.487, -7.77], [-6.715, 0.005, -7.832], [-2.228, 0.015, -7.848], [-2.25, 2.25, -6.324], [-11.251, -2.25, -6.324], [-6.75, -2.25, -6.324], [-6.75, 2.25, -6.324], [-9.0, -6.751, -4.631], [-9.0, -2.25, -4.631], [-4.5, -2.25, -4.631], [-4.5, 2.25, -4.631], [-9.0, -4.501, -2.94], [-4.5, -4.501, -2.94], [-4.5, 0.0, -2.94], [0.0, 0.0, -2.94], [-11.251, -4.501, -1.47], [-6.75, -4.501, -1.47], [-6.75, 0.0, -1.47], [-2.25, 0.0, -1.47], [-2.25, 2.25, 0.0], [-11.251, -2.25, 0.0], [-6.75, -2.25, 0.0], [-6.75, 2.25, 0.0], [-9.0, -6.751, 1.693], [-9.0, -2.25, 1.693], [-4.5, -2.25, 1.693], [-4.5, 2.25, 1.693], [-9.0, -4.501, 3.384], [-4.5, -4.501, 3.384], [-4.5, 0.0, 3.384], [0.0, 0.0, 3.384], [-11.251, -4.501, 4.854], [-6.75, -4.501, 4.854], [-6.75, 0.0, 4.854], [-2.25, 0.0, 4.854], [-2.25, 2.25, 6.324], [-11.251, -2.25, 6.324], [-6.75, -2.25, 6.324], [-6.75, 2.25, 6.324], [-8.969, -6.678, 8.078], [-8.992, -2.585, 8.061], [-4.48, -2.219, 8.025], [-4.555, 2.36, 8.014], [-8.827, -0.163, 9.32], [-4.807, 0.083, 9.658], [-4.477, 4.558, 9.766], [-8.819, -4.674, 10.112], [-2.454, 0.93, 10.911], [-6.831, -0.764, 11.138], [-11.415, -4.286, 11.55], [-6.083, -4.493, 11.527], [-3.384, -2.186, 12.275], [-8.977, -5.956, 12.619], [-11.214, -6.608, 13.129], [-5.788, -2.037, 13.041], [-8.247, -0.003, 13.232], [-10.254, -2.32, 13.117], [-3.684, 0.087, 13.275], [-12.727, -3.913, 13.578], [-6.762, -4.277, 14.232], [-1.506, 0.047, 14.384], [-4.665, 2.451, 14.457], [-8.14, -2.283, 14.361], [-5.818, 0.246, 14.444], [-9.516, -4.387, 14.92], [-2.875, -2.062, 14.843], [-7.51, -6.505, 14.907], [-11.68, -5.61, 15.508], [-4.884, -3.463, 15.468], [-9.793, -7.14, 15.87], [-7.592, -0.529, 16.132], [-3.274, 0.85, 16.147], [-9.942, -1.434, 16.25], [-11.784, -3.582, 16.8], [-5.021, -1.261, 16.471], [-7.102, -3.087, 16.853], [-4.936, 3.814, 16.921], [-8.106, -5.503, 17.158], [-5.805, 1.339, 16.874], [-9.56, -3.664, 17.668], [-2.878, -1.398, 17.581], [-10.972, -5.788, 18.223], [-4.257, -3.452, 18.207], [-8.907, -7.38, 18.573], [-6.516, -0.562, 18.478], [-6.317, -4.939, 18.718], [-4.108, 1.818, 18.635], [-8.71, -1.666, 18.724], [-2.082, 0.498, 18.832], [-11.072, -2.882, 19.823], [-4.34, -0.627, 19.858], [-13.209, -5.065, 19.866], [-6.441, -2.774, 19.847], [-8.612, -4.944, 19.94], [-6.383, 1.804, 19.811], [-9.796, -7.262, 21.024], [-7.533, -0.488, 20.988], [-11.044, -5.164, 21.015], [-4.286, -2.913, 21.02], [-3.525, 1.747, 21.432], [-5.768, -4.992, 21.465], [-1.906, -0.506, 21.199], [-8.676, -2.69, 21.161], [-7.789, -6.415, 22.098], [-5.564, 0.368, 22.084], [-10.518, -3.465, 22.784], [-3.786, -1.199, 22.765], [-12.943, -4.4, 22.759], [-6.204, -2.139, 22.752], [-5.707, 2.522, 23.201], [-7.94, -4.217, 23.13]]}, "structure_relaxed_in_r2scan": {"lattice_angstrom": [[-4.5, 4.501, 0.0], [-9.0, -9.002, 0.0], [-6.4, -2.407, 42.462]], "species": ["Ti", "Ti", "Pd", "Pd", "Ge", "Ge", "Ti", "Ti", "Ge", "Ge", "Ge", "Ge", "Pd", "Pd", "Ti", "Pd", "Pd", "Ti", "Ti", "Ti", "Se", "Te", "Se", "Se", "Se", "Se", "Cd", "Cd", "Cd", "Cd", "Te", "Te", "Te", "Te", "Cd", "Cd", "Cd", "Cd", "Se", "Se", "Se", "Se", "Cd", "Cd", "Cd", "Cd", "Te", "Te", "Te", "Te", "Cd", "Cd", "Cd", "Cd", "Se", "Se", "Se", "Se", "Cd", "Cd", "Cd", "Cd", "Te", "Te", "Te", "Te", "Cd", "Cd", "Cd", "Cd", "Se", "Se", "Se", "Se", "Cd", "Cd", "Cd", "Cd", "Te", "Te", "Te", "Te", "Cd", "Cd", "Cd", "Cd", "Te", "Se", "Se", "Te", "Se", "Se", "Ti", "Ti", "Ti", "Pd", "Pd", "Ti", "Pd", "Ge", "Pd", "Ge", "Ge", "Ti", "Ti", "Ge", "Ge", "Ge", "Pd", "Pd", "Ti", "Ti", "Pd", "Pd", "Ti", "Ti", "Pd", "Pd", "Ge", "Ge", "Ti", "Ti", "Ge", "Ge", "Ge", "Ge", "Pd", "Pd", "Ti", "Ti", "Pd", "Pd", "Ti", "Ti", "Pd", "Pd", "Ge", "Ge", "Ti", "Ti", "Ge", "Ge", "Ge", "Ge", "Pd", "Pd", "Ti", "Ti", "Pd", "Pd"], "cartesian_positions_angstrom": [[-10.25, -5.68, -18.981], [-3.5, -3.437, -18.992], [-2.196, 0.894, -18.982], [-8.942, -1.365, -19.057], [-5.974, -4.084, -18.384], [-3.718, 2.666, -18.248], [-7.36, -6.121, -17.709], [-5.071, 0.61, -17.657], [-9.706, -3.123, -17.366], [-2.89, -0.851, -17.23], [-7.186, -0.797, -17.296], [-9.446, -7.572, -17.271], [-5.089, -2.078, -17.264], [-11.875, -4.308, -17.246], [-7.406, -3.216, -16.25], [-9.567, -5.369, -16.195], [-7.261, 1.413, -16.108], [-4.914, -5.121, -16.156], [-2.605, 1.606, -16.01], [-5.046, 3.583, -15.991], [-7.294, -5.58, -15.168], [-5.041, 0.962, -14.8], [-5.069, -2.987, -14.803], [-11.608, -5.076, -14.579], [-8.587, -2.154, -14.266], [-1.615, 0.272, -14.006], [-2.81, -1.991, -13.389], [-11.058, -2.739, -13.019], [-6.916, -2.146, -12.211], [-2.316, 2.377, -12.326], [-8.812, -6.718, -11.086], [-4.78, 2.265, -11.066], [-4.433, -2.208, -11.017], [-9.26, -2.306, -10.684], [-4.499, 4.493, -9.374], [-4.437, 0.129, -9.297], [-4.476, -4.443, -9.202], [-8.98, -4.638, -9.159], [-11.292, -4.529, -7.795], [-6.726, -4.486, -7.75], [-6.705, 0.002, -7.806], [-2.221, 0.013, -7.814], [-2.25, 2.25, -6.324], [-11.251, -2.25, -6.324], [-6.75, -2.25, -6.324], [-6.75, 2.25, -6.324], [-9.0, -6.751, -4.631], [-9.0, -2.25, -4.631], [-4.5, -2.25, -4.631], [-4.5, 2.25, -4.631], [-9.0, -4.501, -2.94], [-4.5, -4.501, -2.94], [-4.5, 0.0, -2.94], [0.0, 0.0, -2.94], [-11.251, -4.501, -1.47], [-6.75, -4.501, -1.47], [-6.75, 0.0, -1.47], [-2.25, 0.0, -1.47], [-2.25, 2.25, 0.0], [-11.251, -2.25, 0.0], [-6.75, -2.25, 0.0], [-6.75, 2.25, 0.0], [-9.0, -6.751, 1.693], [-9.0, -2.25, 1.693], [-4.5, -2.25, 1.693], [-4.5, 2.25, 1.693], [-9.0, -4.501, 3.384], [-4.5, -4.501, 3.384], [-4.5, 0.0, 3.384], [0.0, 0.0, 3.384], [-11.251, -4.501, 4.854], [-6.75, -4.501, 4.854], [-6.75, 0.0, 4.854], [-2.25, 0.0, 4.854], [-2.25, 2.25, 6.324], [-11.251, -2.25, 6.324], [-6.75, -2.25, 6.324], [-6.75, 2.25, 6.324], [-8.97, -6.646, 8.088], [-8.997, -2.545, 8.029], [-4.48, -2.183, 8.001], [-4.563, 2.275, 8.004], [-8.889, -0.118, 9.325], [-4.817, 0.039, 9.789], [-4.5, 4.511, 9.704], [-8.878, -4.605, 10.162], [-2.409, 0.969, 10.872], [-6.884, -0.899, 11.126], [-11.441, -4.325, 11.459], [-6.19, -4.526, 11.463], [-3.429, -2.243, 12.252], [-8.963, -5.943, 12.868], [-11.214, -6.715, 13.231], [-5.834, -2.174, 13.139], [-8.288, -0.115, 13.159], [-10.175, -2.327, 12.827], [-3.724, 0.064, 13.166], [-12.784, -3.979, 13.474], [-6.942, -4.476, 14.407], [-1.558, -0.016, 14.363], [-4.682, 2.447, 14.371], [-8.228, -2.364, 14.338], [-5.82, 0.249, 14.341], [-9.668, -4.335, 14.978], [-2.907, -2.146, 14.779], [-7.13, -6.892, 14.87], [-11.719, -5.672, 15.55], [-4.964, -3.541, 15.411], [-9.832, -7.266, 16.001], [-7.594, -0.536, 15.965], [-3.331, 0.809, 16.093], [-9.894, -1.451, 16.422], [-11.826, -3.645, 16.97], [-5.029, -1.299, 16.343], [-7.124, -3.014, 16.887], [-4.932, 3.736, 16.909], [-8.023, -5.474, 16.889], [-5.812, 1.298, 16.832], [-9.516, -3.699, 17.718], [-2.908, -1.434, 17.521], [-10.962, -5.766, 18.239], [-4.238, -3.499, 18.16], [-8.886, -7.224, 18.578], [-6.585, -0.586, 18.408], [-6.334, -4.917, 18.714], [-4.084, 1.821, 18.619], [-8.76, -1.702, 18.881], [-2.026, 0.527, 18.66], [-11.096, -2.834, 19.866], [-4.34, -0.602, 19.776], [-13.169, -5.014, 19.796], [-6.382, -2.751, 19.82], [-8.576, -4.897, 19.903], [-6.36, 1.829, 19.738], [-9.728, -7.206, 21.027], [-7.474, -0.439, 21.006], [-10.999, -5.116, 20.979], [-4.233, -2.863, 20.956], [-3.464, 1.803, 21.367], [-5.702, -4.917, 21.474], [-1.876, -0.425, 21.094], [-8.572, -2.672, 21.231], [-7.711, -6.313, 22.105], [-5.477, 0.44, 22.035], [-10.426, -3.384, 22.776], [-3.689, -1.124, 22.71], [-12.856, -4.311, 22.722], [-6.095, -2.063, 22.741], [-5.599, 2.617, 23.147], [-7.843, -4.148, 23.267]]}}, {"contact_face": "(10-11)", "contact_strains_percent": [-3.5, -6.6], "area_angstrom2": 81.0, "formula": "Cd32Ge24Pd27Se21Te16Ti28", "electron_barrier_eV": 0.11, "hole_barrier_eV": 0.98, "interface_energy_J_per_m2": 0.45, "rough_electron_barriers_at_the_semiconductors_upper_and_lower_faces_from_the_field_in_its_middle_eV": [-0.02, 0.25], "depth_of_the_deepest_atom_whose_bonding_differs_from_the_bulks_angstrom": 4.7, "k_mesh": [4, 2, 1], "largest_force_eV_per_angstrom": 0.086, "relaxation_settled": true, "thickest_mixed_layer_angstrom": 0.0, "contact_atoms": 79, "contact_atoms_over_3.6_angstrom_from_the_semiconductors": 54, "structure_from_the_learned_potential": {"lattice_angstrom": [[4.5, 4.501, 0.0], [-9.0, 9.002, 0.0], [-5.566, 2.293, 41.634]], "species": ["Pd", "Pd", "Ge", "Ge", "Ti", "Ti", "Ge", "Ge", "Ge", "Pd", "Pd", "Ge", "Ti", "Ti", "Ti", "Ti", "Pd", "Pd", "Se", "Pd", "Se", "Se", "Se", "Cd", "Cd", "Cd", "Cd", "Te", "Te", "Te", "Te", "Cd", "Cd", "Cd", "Cd", "Se", "Se", "Se", "Se", "Cd", "Cd", "Cd", "Cd", "Te", "Te", "Te", "Te", "Cd", "Cd", "Cd", "Cd", "Se", "Se", "Se", "Se", "Cd", "Cd", "Cd", "Cd", "Te", "Te", "Te", "Te", "Cd", "Cd", "Cd", "Cd", "Se", "Se", "Se", "Se", "Cd", "Cd", "Cd", "Cd", "Te", "Te", "Te", "Te", "Cd", "Cd", "Cd", "Cd", "Se", "Se", "Se", "Se", "Se", "Ti", "Ti", "Ti", "Pd", "Pd", "Ti", "Pd", "Pd", "Ge", "Ge", "Ge", "Ge", "Ti", "Ti", "Ge", "Ge", "Pd", "Pd", "Ti", "Ti", "Pd", "Pd", "Ti", "Ti", "Pd", "Pd", "Ge", "Ge", "Ti", "Ti", "Ge", "Ge", "Ge", "Ge", "Pd", "Pd", "Ti", "Ti", "Pd", "Pd", "Ti", "Ti", "Pd", "Pd", "Ge", "Ge", "Ti", "Ti", "Ge", "Ge", "Ge", "Ge", "Pd", "Pd", "Ti", "Ti", "Pd", "Pd", "Ti", "Ti"], "cartesian_positions_angstrom": [[-0.682, 7.4, -17.862], [-7.41, 9.672, -18.075], [-5.353, 11.093, -17.939], [-3.117, 4.282, -17.904], [1.621, 3.489, -17.4], [-5.051, 5.813, -17.285], [-3.171, 7.801, -17.103], [-0.793, 0.965, -16.93], [-6.487, 7.81, -16.828], [-3.348, 10.238, -16.888], [-1.087, 3.425, -16.837], [0.326, 5.494, -16.595], [-2.181, 5.798, -15.848], [0.686, 7.831, -15.483], [-6.081, 10.074, -15.588], [-4.16, 12.561, -15.454], [2.4, 4.247, -15.018], [0.593, 2.061, -15.12], [-4.536, 5.72, -14.782], [-1.823, 8.518, -15.218], [-3.894, 10.21, -14.367], [-1.668, 3.757, -14.259], [-7.373, 9.164, -13.603], [-1.808, 6.862, -13.076], [2.364, 5.852, -12.72], [2.103, 2.961, -12.661], [-6.824, 6.962, -12.041], [-4.248, 6.76, -11.125], [0.113, 6.686, -11.034], [-0.055, 2.269, -10.933], [-4.762, 11.247, -10.808], [-4.462, 4.5, -9.396], [-4.472, 8.887, -9.252], [-0.085, 4.513, -9.248], [0.002, 0.055, -9.204], [-2.195, 9.003, -7.847], [-6.728, 8.98, -7.788], [2.204, 4.509, -7.791], [-2.307, 4.51, -7.785], [-2.25, 6.751, -6.324], [-2.25, 11.252, -6.324], [-6.75, 11.252, -6.324], [2.25, 6.751, -6.324], [0.0, 6.751, -4.631], [-4.5, 6.751, -4.631], [-4.5, 11.252, -4.631], [0.0, 2.25, -4.631], [0.0, 9.002, -2.94], [-4.5, 9.002, -2.94], [0.0, 0.0, -2.94], [0.0, 4.501, -2.94], [-2.25, 9.002, -1.47], [-6.75, 9.002, -1.47], [2.25, 4.501, -1.47], [-2.25, 4.501, -1.47], [-2.25, 6.751, 0.0], [-2.25, 11.252, 0.0], [-6.75, 11.252, 0.0], [2.25, 6.751, 0.0], [0.0, 6.751, 1.693], [-4.5, 6.751, 1.693], [-4.5, 11.252, 1.693], [0.0, 2.25, 1.693], [0.0, 9.002, 3.384], [-4.5, 9.002, 3.384], [0.0, 0.0, 3.384], [0.0, 4.501, 3.384], [-2.25, 9.002, 4.854], [-6.75, 9.002, 4.854], [2.25, 4.501, 4.854], [-2.25, 4.501, 4.854], [-2.25, 6.751, 6.324], [-2.25, 11.252, 6.324], [-6.75, 11.252, 6.324], [2.25, 6.751, 6.324], [-0.047, 6.82, 8.006], [-4.474, 6.417, 7.962], [-4.473, 11.49, 8.205], [-0.004, 1.892, 7.995], [-4.45, 8.919, 9.018], [-0.063, 4.318, 9.185], [0.031, 8.859, 9.916], [4.201, 3.187, 11.106], [-5.985, 8.243, 11.07], [1.903, 5.004, 10.892], [-2.074, 4.357, 11.203], [-2.202, 8.889, 11.649], [0.263, 1.815, 11.915], [-2.127, 2.285, 12.735], [-4.478, 9.086, 12.917], [-6.377, 6.572, 12.903], [0.077, 8.873, 12.82], [-6.54, 11.075, 13.031], [0.456, 4.197, 12.784], [-1.954, 5.314, 13.605], [-4.203, 12.056, 13.785], [0.082, 6.634, 13.861], [-4.079, 6.615, 14.015], [-6.707, 8.897, 14.166], [2.663, 4.34, 14.104], [-1.981, 8.112, 14.416], [0.218, 1.336, 14.509], [-3.363, 10.198, 15.088], [-1.155, 3.464, 14.968], [1.802, 6.205, 15.682], [-4.916, 8.451, 15.778], [-3.619, 4.147, 15.575], [-5.837, 10.889, 15.735], [-1.158, 10.338, 15.997], [1.051, 3.559, 15.936], [-0.766, 5.693, 16.301], [-7.488, 7.904, 16.513], [-3.14, 6.646, 16.554], [3.581, 4.395, 16.634], [-1.323, 8.181, 17.104], [0.92, 1.436, 17.165], [-3.341, 9.574, 17.814], [-1.105, 2.84, 17.741], [-5.04, 7.306, 18.051], [1.588, 5.028, 17.954], [-2.599, 4.887, 18.186], [-4.845, 11.637, 18.288], [0.651, 7.301, 18.133], [-6.103, 9.555, 18.221], [-5.01, 5.077, 19.372], [1.759, 2.866, 19.397], [-2.69, 11.784, 19.437], [-0.481, 5.04, 19.401], [-2.5, 7.171, 19.413], [-0.203, 0.433, 19.457], [-4.818, 8.337, 20.377], [1.951, 6.058, 20.254], [-2.771, 9.64, 20.584], [-0.511, 2.882, 20.551], [-4.904, 11.024, 21.096], [-2.662, 4.267, 21.042], [-6.956, 9.53, 20.765], [-0.215, 7.25, 20.728], [-4.05, 6.388, 21.56], [2.696, 4.158, 21.584], [-1.092, 9.142, 22.307], [1.192, 2.386, 22.343], [-6.401, 7.186, 22.41], [0.297, 4.919, 22.262], [-4.045, 13.215, 22.451], [-1.832, 6.523, 22.49], [-3.72, 8.651, 22.958], [-1.501, 1.951, 22.863]]}, "structure_relaxed_in_r2scan": {"lattice_angstrom": [[4.5, 4.501, 0.0], [-9.0, 9.002, 0.0], [-5.512, 2.144, 41.621]], "species": ["Pd", "Pd", "Ge", "Ge", "Ti", "Ti", "Ge", "Ge", "Ge", "Pd", "Pd", "Ge", "Ti", "Ti", "Ti", "Ti", "Pd", "Pd", "Se", "Pd", "Se", "Se", "Se", "Cd", "Cd", "Cd", "Cd", "Te", "Te", "Te", "Te", "Cd", "Cd", "Cd", "Cd", "Se", "Se", "Se", "Se", "Cd", "Cd", "Cd", "Cd", "Te", "Te", "Te", "Te", "Cd", "Cd", "Cd", "Cd", "Se", "Se", "Se", "Se", "Cd", "Cd", "Cd", "Cd", "Te", "Te", "Te", "Te", "Cd", "Cd", "Cd", "Cd", "Se", "Se", "Se", "Se", "Cd", "Cd", "Cd", "Cd", "Te", "Te", "Te", "Te", "Cd", "Cd", "Cd", "Cd", "Se", "Se", "Se", "Se", "Se", "Ti", "Ti", "Ti", "Pd", "Pd", "Ti", "Pd", "Pd", "Ge", "Ge", "Ge", "Ge", "Ti", "Ti", "Ge", "Ge", "Pd", "Pd", "Ti", "Ti", "Pd", "Pd", "Ti", "Ti", "Pd", "Pd", "Ge", "Ge", "Ti", "Ti", "Ge", "Ge", "Ge", "Ge", "Pd", "Pd", "Ti", "Ti", "Pd", "Pd", "Ti", "Ti", "Pd", "Pd", "Ge", "Ge", "Ti", "Ti", "Ge", "Ge", "Ge", "Ge", "Pd", "Pd", "Ti", "Ti", "Pd", "Pd", "Ti", "Ti"], "cartesian_positions_angstrom": [[-0.658, 7.406, -17.842], [-7.489, 9.783, -17.832], [-5.307, 11.108, -17.911], [-3.067, 4.288, -17.938], [1.655, 3.513, -17.464], [-4.994, 5.819, -17.29], [-3.16, 7.798, -17.129], [-0.934, 0.906, -16.938], [-6.384, 7.851, -16.824], [-3.244, 10.262, -16.898], [-0.994, 3.418, -16.854], [0.402, 5.51, -16.571], [-2.136, 5.787, -15.894], [0.745, 7.832, -15.534], [-5.982, 10.077, -15.554], [-4.107, 12.537, -15.511], [2.439, 4.15, -14.984], [0.584, 1.964, -15.202], [-4.475, 5.714, -14.78], [-1.725, 8.439, -15.25], [-3.799, 10.19, -14.357], [-1.578, 3.703, -14.304], [-7.361, 9.218, -13.636], [-1.879, 6.853, -13.083], [2.289, 5.837, -12.752], [2.031, 2.955, -12.599], [-6.87, 6.923, -12.096], [-4.3, 6.773, -11.118], [0.068, 6.72, -11.03], [-0.143, 2.262, -10.894], [-4.773, 11.246, -10.769], [-4.48, 4.517, -9.37], [-4.479, 8.888, -9.23], [-0.101, 4.544, -9.247], [-0.007, 0.048, -9.173], [-2.204, 9.001, -7.824], [-6.733, 8.983, -7.768], [2.183, 4.51, -7.774], [-2.318, 4.514, -7.773], [-2.25, 6.751, -6.324], [-2.25, 11.252, -6.324], [-6.75, 11.252, -6.324], [2.25, 6.751, -6.324], [0.0, 6.751, -4.631], [-4.5, 6.751, -4.631], [-4.5, 11.252, -4.631], [0.0, 2.25, -4.631], [0.0, 9.002, -2.94], [-4.5, 9.002, -2.94], [0.0, 0.0, -2.94], [0.0, 4.501, -2.94], [-2.25, 9.002, -1.47], [-6.75, 9.002, -1.47], [2.25, 4.501, -1.47], [-2.25, 4.501, -1.47], [-2.25, 6.751, 0.0], [-2.25, 11.252, 0.0], [-6.75, 11.252, 0.0], [2.25, 6.751, 0.0], [0.0, 6.751, 1.693], [-4.5, 6.751, 1.693], [-4.5, 11.252, 1.693], [0.0, 2.25, 1.693], [0.0, 9.002, 3.384], [-4.5, 9.002, 3.384], [0.0, 0.0, 3.384], [0.0, 4.501, 3.384], [-2.25, 9.002, 4.854], [-6.75, 9.002, 4.854], [2.25, 4.501, 4.854], [-2.25, 4.501, 4.854], [-2.25, 6.751, 6.324], [-2.25, 11.252, 6.324], [-6.75, 11.252, 6.324], [2.25, 6.751, 6.324], [-0.051, 6.823, 8.007], [-4.474, 6.431, 7.958], [-4.475, 11.514, 8.204], [-0.008, 1.904, 7.982], [-4.492, 8.941, 9.016], [-0.145, 4.312, 9.227], [-0.013, 8.864, 9.947], [4.238, 3.305, 11.211], [-5.997, 8.263, 11.082], [1.839, 5.071, 10.904], [-2.122, 4.495, 11.273], [-2.289, 9.002, 11.65], [0.214, 1.866, 11.899], [-2.199, 2.379, 12.725], [-4.557, 9.17, 12.959], [-6.486, 6.668, 12.953], [0.025, 8.976, 12.796], [-6.597, 11.165, 13.07], [0.336, 4.296, 12.776], [-2.012, 5.444, 13.778], [-4.285, 12.173, 13.966], [0.052, 6.723, 13.848], [-4.165, 6.689, 13.998], [-6.748, 8.963, 14.184], [2.564, 4.434, 14.059], [-2.027, 8.188, 14.367], [0.162, 1.391, 14.445], [-3.402, 10.221, 15.115], [-1.192, 3.49, 14.96], [1.777, 6.208, 15.693], [-4.937, 8.449, 15.805], [-3.668, 4.128, 15.604], [-5.877, 10.871, 15.775], [-1.185, 10.342, 16.026], [1.027, 3.552, 15.943], [-0.717, 5.678, 16.344], [-7.452, 7.899, 16.561], [-3.113, 6.598, 16.419], [3.609, 4.346, 16.507], [-1.338, 8.154, 17.088], [0.906, 1.413, 17.159], [-3.342, 9.544, 17.816], [-1.118, 2.815, 17.718], [-4.952, 7.298, 18.066], [1.708, 5.045, 17.972], [-2.574, 4.878, 18.175], [-4.82, 11.607, 18.279], [0.663, 7.292, 18.128], [-6.088, 9.531, 18.219], [-4.972, 5.063, 19.358], [1.786, 2.861, 19.377], [-2.668, 11.739, 19.434], [-0.445, 4.982, 19.367], [-2.461, 7.139, 19.383], [-0.174, 0.387, 19.403], [-4.794, 8.289, 20.426], [1.982, 6.022, 20.32], [-2.724, 9.579, 20.561], [-0.458, 2.834, 20.532], [-4.852, 10.954, 21.084], [-2.588, 4.199, 21.043], [-6.922, 9.508, 20.718], [-0.168, 7.214, 20.673], [-3.969, 6.3, 21.536], [2.783, 4.083, 21.57], [-1.018, 9.026, 22.284], [1.269, 2.295, 22.346], [-6.332, 7.057, 22.391], [0.382, 4.823, 22.297], [-3.925, 13.098, 22.399], [-1.703, 6.385, 22.431], [-3.646, 8.542, 22.919], [-1.432, 1.874, 22.858]]}}], "notes_on_the_results": {"notes": ["in cells 1 and 2 the two interfaces together are rich in the semiconductor's anions, as the search could choose among a face's endings and add atoms; a real contact with fewer to draw on could have another barrier", "at electron barriers under 0.14 eV the Fermi level is inside r²SCAN's own conduction band, whose electrons may hold the barrier up", "the search could add or remove atoms at the chemical potentials given, as if from a reservoir, and the interface energy includes what that gained; had the two crystals been their only source, with pure elements left over or the alloy's proportions shifted, the same cells would give 1.15 J/m², or less if those elements reacted in turn", "along (001) this ordered alloy is a stack of pure planes, and the search tried only three of each face's four endings, so which parent compound's layer meets the contact, and a surplus of up to a plane, may come from that limit or from only a slight preference"]}, "run_times": ["structure search with the learned potential PET-MAD, 2 runs (148 to 150 atoms): 867 to 991 s each on 16 vCPUs (AMD EPYC).", "r²SCAN relaxation in our DFT code, 2 runs (148 to 150 atoms): 378 to 802 s each on 16 vCPUs (AMD EPYC, Intel Xeon).", "r²SCAN single point in our DFT code (150 atoms): 268 s on 60 vCPUs (AMD EPYC).", "r²SCAN single point in our DFT code (148 atoms): 239 s on 16 vCPUs (AMD EPYC)."]}